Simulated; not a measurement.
{"formula": "K2Cu3RuF12", "space_group": "R-3m", "property": "magnetic ground state among collinear orders", "method": {"name": "r²SCAN+U (U = 3 eV on Cu)", "program": "dft", "known_error": "It can choose the wrong order, or give one to a crystal that really has none, and on three antiferromagnets of divalent Cu in our tests, r²SCAN with a U made the strongest coupling 1.3 to 1.9 times the measured one. Its competing phases and elements may have used any of our builds. Put on one zero, their energies agreed within 0.13 meV per atom in nine of ten, but about one magnetic run in fifty ended in another state."}, "notes": ["The moments are spins alone, and a site's is that within a sphere whose radius is about 0.4 of its atom's shortest bond. That holds only a third to three quarters of a 4d or 5d ion's spin.", "A label such as F1 counts that element's sites, in the structure's order.", "Where Cu is beyond divalent, the gap and the moments can be false: r²SCAN with a U gave both to LaCuO₃, whose films are paramagnetic metals (Wang et al., arXiv:2504.07369, 2025)."], "caution": "Some of these results are doubtful; see the notes after them.", "structure": {"cell": {"a": 6.974, "c": 19.692}, "sites": [["K", "6c", 0, 0, 0.4006], ["Cu", "9d", 0.5, 0, 0.5], ["Ru", "3a", 0, 0, 0], ["F", "18h", 0.1344, 0.8656, 0.9476], ["F", "18h", 0.1346, 0.8654, 0.1895]], "relaxed_in": "r²SCAN+U (U = 3 eV on Cu)", "starting_structure": "a calculated one from the Alexandria database"}, "values": {"magnetic_order": "ferrimagnetic", "kind_of_order_is_decided_in_this_method": false, "net_moment_μB_per_formula_unit": 3.0, "magnetisation_T": 0.13, "site_moments_μB": {"Cu": [0.8, -0.79], "Ru": 1.19, "F1": 0.06, "F2": [0.09, 0.0]}, "list_of_orders": [{"order": "the ground state's order (spins opposed in 2/3 of the Cu–Cu pairs at 3.49 Å, 1/3 of the Cu–Ru pairs at 3.85 Å and 2/3 of the Cu–Cu pairs at 6.04 Å)", "energy_meV_per_magnetic_atom": -11.2}, {"order": "spins opposed in 2/3 of the Cu–Cu pairs at 3.49 Å, 1/3 of the Cu–Ru pairs at 3.85 Å and 1/3 of the Cu–Cu pairs at 6.04 Å", "energy_meV_per_magnetic_atom": -11.0}, {"order": "spins opposed in 2/3 of the Cu–Cu pairs at 3.49 Å, 2/3 of the Cu–Ru pairs at 3.85 Å and 2/3 of the Cu–Cu pairs at 6.04 Å", "energy_meV_per_magnetic_atom": -10.7}, {"order": "parallel spins", "energy_meV_per_magnetic_atom": 0}, {"order": "Cu opposed to Ru (spins opposed in none of the Cu–Cu pairs at 3.49 Å, all of the Cu–Ru pairs at 3.85 Å and none of the Cu–Cu pairs at 6.04 Å)", "energy_meV_per_magnetic_atom": 1.4}]}, "ground_state": {"method": "r²SCAN+U", "program": "dft", "energy_above_hull_meV_per_atom": 41}, "notes_on_the_results": {"notes": ["By their coarse meshes of k-points, the list's energies can be several meV off.", "The magnetic order is undecided, since the lowest states are too close to rank with confidence. One of them has opposed spins and no net moment, and the values are for another. Spins are opposed in 2/3 of the Cu–Cu pairs at 3.49 Å and in 1/3 of the Cu–Ru pairs at 3.85 Å.", "This is the lowest state found from ten collinear starts. The list's distances and energies, per Cu or Ru atom, are from rougher runs with fewer k-points, on the structure relaxed from parallel spins. With the full k-points, and relaxed only where that promised a gain, this state lies 11.2 meV per Cu or Ru atom below parallel spins. Relaxing this order promised next to no gain, so its structure is the one to which the parallel start relaxed. The list leaves out further states, from −10.4 up.", "The electrons with a U may settle in several states, and this is the lowest that a search found in this cell.", "The crystal has moments on Ru, which has no U, and in our tests on such compounds the gap in r²SCAN+U was typically a third of HSE06's.", "The ground state leaves out spin–orbit coupling, which is strong on Ru, and can change or remove the moments, and with them the order and any gap."]}}